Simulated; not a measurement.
{"formula": "Rb4LiMn3Br12", "space_group": "Im-3m", "property": "magnetocrystalline anisotropy and orbital moments", "method": {"name": "r²SCAN with spin–orbit coupling, by second variation with a local stand-in for r²SCAN's exchange–correlation kernel in the spins' response", "program": "dft", "known_error": "On 20 ferromagnetic metals in our tests, given their measured structures and orders, it had the measured easy direction for 15 and the anisotropy constant within a factor of two for 10, but another order can reverse its sign."}, "notes": ["The finest k-mesh has 64 points, with 311 empty bands and a smearing of 0.1 eV.", "By its cubic symmetry the crystal has no anisotropy of second order.", "An element's sites are numbered as they come in the structure.", "The remaining notes are on the crystal's structure and ground state.", "r²SCAN+U+rVV10 can choose the wrong magnetic order, or give one to a crystal that really has none."], "caution": "The crystal's structure or ground state is in some doubt; see the notes after the results.", "structure": {"cell": {"a": 10.57}, "sites": [["Rb", "8c", 0.25, 0.25, 0.25], ["Li", "2a", 0, 0, 0], ["Mn", "6b", 0, 0.5, 0.5], ["Br", "12d", 0.25, 0, 0.5], ["Br", "12e", 0.2562, 0, 0]], "relaxed_in": "r²SCAN+U+rVV10 (U = 1.7 eV on Mn)", "starting_structure": "a calculated one from the Alexandria database"}, "values": {"anisotropy_constant_MJ_per_m3": null}, "ground_state": {"method": "r²SCAN+U+rVV10", "program": "dft", "energy_above_hull_meV_per_atom": 22, "magnetic_order": "ferromagnetic"}, "notes_on_the_results": {"notes": ["None of the figures below is given as a value, since it is an oxide or a halide that comes out as a metal, which is often false and then spoils the anisotropy.", "Spin–orbit coupling is added to the collinear state by second variation. In r²SCAN the spin moments within atomic spheres are Mn 4.29 μB. This calculation leaves out the U, so its moments and gap differ from the ground state's. The net spin moment gives μ₀M = 0.28 T.", "Orbital moments within atomic spheres, in second variation, with the spins along a, and positive where parallel to the atom's spin: Mn 0.013; Br1 −0.003 μB.", "The remaining notes are on the crystal's structure and ground state.", "The ground state's Fermi level lies about 0.3 eV below a gap of about 2.9 eV, with 1 hole between them for every 20 atoms. A functional without exact exchange, or a high symmetry, can spread out a carrier that the real crystal traps.", "The crystal comes out as a metal with its U, which suits insulators: a U favours moments, and an order of charges or orbitals that would open a gap can be missed."]}, "run_times": {"this_property": ["r²SCAN single point with force-theorem magnetic anisotropy (20 atoms, 4×4×4 k-mesh, spin-polarised): 59 s on 16 vCPUs (Intel Xeon)."]}}